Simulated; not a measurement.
{"formula": "I2O5", "space_group": "P2_1/c", "property": "effective masses", "method": {"name": "r²SCAN without spin–orbit coupling or phonons, as the bare bands' conductivity masses, averaged over each edge's carriers at 300 K", "program": "The DFT code and BoltzTraP2 26.3.1", "known_error": "We have no test on bands as narrow as its holes', whose masses depend strongly on the functional, and whose real carriers often hop as small polarons, while in our tests the electrons' masses of 12 semiconductors were 8% off HSE06's."}, "notes": ["The layers lie in the ab plane.", "A carrier's mass is the harmonic mean over directions.", "The distance to the next band is the least at one k-point, among the states within 0.1 eV of the edge.", "Spin–orbit coupling on its heavy atoms can change the masses markedly.", "Coordinates of k are in the reciprocal axes of the conventional cell.", "The remaining notes are on the crystal's structure and ground state.", "The gap in r²SCAN is typically 20 to 30% too narrow, by our tests."], "caution": "Some of these results are doubtful; see the notes after them.", "values": {"electron_mass_mₑ": 0.93, "electron_masses_by_direction_mₑ": {"normal to the bc plane": 0.53, "along c": 1.3, "along b": 1.7}, "electron_mass_within_layers_mₑ": 0.84, "electron_density_of_states_mass_mₑ": 1.7, "effective_density_of_conduction_states_at_300_K_per_cm3": 5.4e+19, "conduction_bottom_at": "near k = (0.24, 0, −0.41)", "distance_to_the_next_conduction_band_eV": 0.13, "hole_mass_mₑ": 4.5, "hole_masses_by_direction_mₑ": {"at 4° from the normal to the bc plane": 2.6, "along b": 5.2, "at 4° from c": 12}, "hole_mass_within_layers_mₑ": 3.5, "hole_density_of_states_mass_mₑ": 8.1, "effective_density_of_valence_states_at_300_K_per_cm3": 5.8e+20, "valence_top_at": "near k = (0, 0.17, 0)", "distance_to_the_next_valence_band_eV": 0.0}, "structure": {"cell": {"a": 11.034, "b": 5.068, "c": 8.237, "beta": 107.25}, "sites": [["I", "4e", 0.126, 0.1188, 0.2157], ["I", "4e", 0.3739, 0.6783, 0.1589], ["O", "4e", 0.0145, 0.6544, 0.6545], ["O", "4e", 0.1958, 0.0367, 0.4341], ["O", "4e", 0.2497, 0.5305, 0.6209], ["O", "4e", 0.3095, 0.0066, 0.7968], ["O", "4e", 0.4897, 0.6429, 0.8339]], "relaxed_in": "r²SCAN", "starting_structure": "a calculated one from the Materials Project"}, "ground_state": {"method": "r²SCAN", "program": "dft", "energy_above_hull_meV_per_atom": 0, "magnetic_order": "none"}, "notes_on_the_results": {"notes": ["A check of the slopes at some points suggests that the interpolation makes the holes about 7% too light."]}, "run_times": {"this_property": ["r²SCAN single point with band energies, 6 runs (28 atoms, 24 k-points): from 12 s (bands at 39 k-points) to 50 s (bands at 320 k-points) on 16 vCPUs (AMD EPYC), summing to 3.6 min.", "r²SCAN single point with band energies (28 atoms, 24 k-points, bands at 2 k-points): 17 s on 4 vCPUs (AMD EPYC).", "BoltzTraP2, band interpolation and Boltzmann transport (28 atoms, 10 bands, 799 irreducible k-points): 21 s on 4 vCPUs (Intel Xeon).", "Together these used 60 vCPU-minutes."]}}